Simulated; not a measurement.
{"formula": "Na3ScCr2O6", "space_group": "C2/m", "property": "orbital make-up of the electronic states", "method": {"name": "r²SCAN+U (U = 1 eV on Cr), with Löwdin's projections of the states", "program": "our DFT code", "known_error": "In our tests on eleven compounds of Cr to Ni, VASP's U, which acts on other orbitals than our DFT code's, gave the d states 1 to 9 points more of the valence edge, in one made the lowest empty state another band's, and moved the d states' centre up by up to 0.4 eV and the anion's p down by up to 0.6 in the five where those were compared, while another choice of orbitals often changes a share by 10 to 60% of itself."}, "notes": ["Our DFT code projects the states on free atoms' orbitals, made orthogonal by Löwdin's method, and our own script averages over energy, so counts and shares are approximate.", "A shell's centre is the mean energy of the middle 80% of its filled states, over all its element's atoms, and its marks are the means around their 10% and 90% points. Its count includes its share of the bonds, so a formally empty shell has one too.", "What a shell has below the lowest energy that is counted, as in the 2s bands of N, O and F, is left out, so its count can be short.", "Energies are from the valence-band top, and states are counted down to −12 eV. A shell may have gaps between its marks, so its centre is a mean and needn't be a level. Weight in a distant band can pull a mark far out, and the centre too.", "The U lowers the filled states of the shell that it acts on and raises the empty ones, so these figures depend on its size.", "The shares of the highest filled and the lowest empty state are means over any states that are degenerate with them. Those within 0.3 eV can differ, since a flatter band nearby can outweigh that state.", "The rest of the states lies in shells that aren't named, such as most elements' outer s, or in no orbital, as between the atoms. Most metals' empty p shells aren't projected on, so their neighbours' counts and shares take in part of that weight.", "The d shell of Sc is wide enough to take in part of the neighbours' states, so its weight in the filled states can be too high.", "The remaining notes are on the crystal's structure and ground state.", "In our tests on oxides, the gap in r²SCAN with a U missed measured ones by 0.5 eV on average, and was about as often too wide as too narrow.", "r²SCAN+U can choose the wrong magnetic order, or give one to a crystal that really has none."], "structure": {"cell": {"a": 5.249, "b": 9.092, "c": 5.628, "beta": 108.1}, "sites": [["Na", "2a", 0, 0, 0], ["Na", "4g", 0, 0.3316, 0], ["Sc", "2d", 0, 0.5, 0.5], ["Cr", "4h", 0, 0.1666, 0.5], ["O", "4i", 0.2231, 0, 0.7024], ["O", "8j", 0.2392, 0.3279, 0.7012]], "relaxed_in": "r²SCAN+U (U = 1 eV on Cr)", "starting_structure": "a calculated one from the Alexandria database"}, "values": {"filled_shells": {"Sc 3d": {"electrons_per_atom": 1.2, "centre_eV": -3.32, "lower_mark_eV": -4.8, "upper_mark_eV": -1.8}, "Cr 3d": {"electrons_per_atom": 4.1, "centre_eV": -1.93, "lower_mark_eV": -4.5, "upper_mark_eV": -0.1}, "O 2p": {"electrons_per_atom": 5.1, "centre_eV": -2.85, "lower_mark_eV": -4.5, "upper_mark_eV": -1.2}}, "shares_within_0.3_eV_of_the_valence_band_top_percent": {"Cr 3d": 61, "O 2p": 34, "Sc 3d": 1, "the rest": 4}, "shares_within_0.3_eV_of_the_conduction_band_bottom_percent": {"Cr 3d": 69, "O 2p": 17, "Sc 3d": 7, "the rest": 8}, "shares_of_the_highest_filled_state_percent": {"Cr 3d": 57, "O 2p": 40, "the rest": 2}, "shares_of_the_lowest_empty_state_percent": {"Cr 3d": 70, "O 2p": 12, "Sc 3d": 7, "the rest": 11}}, "ground_state": {"method": "r²SCAN+U", "program": "our DFT code", "energy_above_hull_meV_per_atom": 15, "magnetic_order": "antiferromagnetic"}, "run_times": {"this_property": ["Our DFT code, r²SCAN+U single point with density of states (12 atoms, 180 k-points, 1,859-point k-mesh for the density of states, spin-polarised): 92 s on 16 vCPUs (Intel Xeon)."]}}